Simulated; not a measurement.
{"formula": "Ca2Au6Si", "space_group": "Fm-3m", "property": "electric field gradients and quadrupole couplings", "method": {"name": "r²SCAN", "program": "dft", "known_error": "These runs use's own PAW data, which differ from the ground state's."}, "notes": ["The gradients are for atoms at rest. Vzz is the tensor's principal value of largest size. A coupling is the size of eQVzz/h, for the isotope's tabulated quadrupole moment Q (Stone, IAEA, INDC(NDS)-0833, 2021).", "Spin–orbit coupling is left out, which can move the gradients at and beside Au. In our tests it moved some heavy elements' by next to nothing, and Bi's in Bi₂Se₃ by over half."], "structure": {"cell": {"a": 9.017}, "sites": [["Ca", "8c", 0.25, 0.25, 0.25], ["Au", "24e", 0.2716, 0, 0], ["Si", "4a", 0, 0, 0]], "relaxed_in": "r²SCAN", "starting_structure": "a calculated one from the Open Quantum Materials Database"}, "values": {"sites": {"Ca": {"Vzz_1e21_V_per_m2": 0.0}, "Au": {"Vzz_1e21_V_per_m2": -13.7, "asymmetry": 0.0, "Vzz_axis": "along ⟨100⟩ (towards a neighbouring Si)", "isotope": "197Au", "quadrupole_coupling_size_MHz": 182, "highest_NQR_line_MHz": 90.9}, "Si": {"Vzz_1e21_V_per_m2": 0.0}}}, "ground_state": {"method": "r²SCAN", "program": "dft", "energy_above_hull_meV_per_atom": 57, "magnetic_order": "none"}, "notes_on_the_results": {"notes": ["Among the atoms of Au, Vzz lies along 3 different directions.", "By Löwdin's projections in the DFT code, Au's d orbitals hold 9.69 electrons, and dxy + dx²−y² − (dxz + dyz)/2 − dz² is +0.08, with z along the axis of Vzz. These counts move charge from anions to cations, so they compare only between sites with like neighbours, and to about 0.03 electron. A positive imbalance makes Vzz more positive, but uneven p orbitals, which aren't counted, often outweigh it.", "The gradient at Au is less sure than the known error says. Those of linear gold(I) were 11 to 38% too small, and those of square-planar gold(III) up to 1.9 mm/s off, most of all where the measured one is near zero."]}, "run_times": {"this_property": ["r²SCAN single point with electric field gradients (9 atoms, 13×13×13 k-mesh): 37 s on 4 vCPUs (Intel Xeon).", "r²SCAN single point with electric field gradients on a coarser k-mesh as a check (9 atoms, 1,024 k-points): 15 s on 4 vCPUs (Intel Xeon).", "r²SCAN single point (9 atoms, 8×8×8 k-mesh): 11 s on 4 vCPUs (AMD EPYC).", "Together these used 4.2 vCPU-minutes."]}}